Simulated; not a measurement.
{"material": "amorphous Ag₁₅Se₆₀Te₂₅", "nominal_atomic_percent": {"Ag": 15.0, "Se": 60.0, "Te": 25.0}, "how_its_cells_were_made": "The learned potential PET-MAD-S 1.6 cooled 6 melts of about 100 atoms (starting temperature 700 to 900 K) at 5.8 to 6.9 K/ps, under 1 GPa and with its pressure corrected to DFT's, to 45% of their starting temperature, and then to 300 K in a few ps. VASP, in r²SCAN+rVV10 without spin, then relaxed each glass's atoms and volume at 0 K. The melts were cooled under a load, which was chosen to bring six trial glasses near their measured densities. So fast a quench leaves more disorder than a real glass has, and the composition may really crystallise or unmix.", "cell": "Number 4 of 6. One cell's values scatter about the glass's.", "atoms_in_the_cell": {"Ag": 16, "Se": 62, "Te": 26}, "structure": {"method": "A learned potential's quench, last relaxed in r²SCAN+rVV10 by our DFT code.", "cubic_cell_side_angstrom": 14.4, "positions_angstrom": {"Ag": [[9.86, 4.56, 8.68], [4.79, 9.58, 11.3], [10.5, 7.17, 13.61], [5.11, 5.23, 12.18], [7.78, 2.39, 12.97], [2.5, 14.29, 10.76], [3.59, 13.33, 6.63], [13.27, 1.68, 10.79], [6.24, 5.09, 2.22], [11.36, 2.05, 13.53], [6.35, 2.93, 6.03], [1.09, 10.76, 5.53], [10.44, 7.25, 2.38], [8.52, 4.93, 6.18], [1.43, 6.41, 9.43], [6.82, 12.61, 10.87]], "Se": [[6.46, 13.2, 4.14], [0.02, 0.25, 14.34], [12.23, 1.32, 7.83], [4.62, 6.24, 4.17], [12.55, 8.9, 14.21], [11.79, 11.03, 13.42], [0.4, 6.38, 0.49], [2.28, 8.45, 12.19], [7.1, 4.03, 10.91], [1.68, 8.12, 7.49], [2.32, 3.45, 3.38], [11.73, 6.19, 11.35], [8.1, 6.96, 12.39], [6.86, 6.85, 6.78], [9.85, 10.41, 12.28], [14.03, 7.29, 11.41], [10.71, 1.9, 6.02], [12.24, 9.56, 8.05], [13.02, 5.05, 8.29], [11.81, 0.58, 2.79], [0.2, 13.97, 9.45], [0.71, 11.6, 13.31], [9.46, 8.7, 6.32], [2.64, 2.8, 5.67], [11.75, 5.5, 0.98], [12.57, 14.23, 12.88], [3.93, 3.01, 8.79], [2.37, 5.77, 3.67], [8.82, 2.6, 7.33], [14.0, 2.52, 0.5], [3.17, 11.05, 9.59], [13.2, 12.88, 2.98], [8.07, 4.44, 0.21], [9.08, 0.11, 13.69], [9.81, 13.74, 11.55], [4.52, 11.35, 13.3], [3.75, 10.81, 5.63], [1.44, 8.91, 3.7], [9.48, 1.18, 10.14], [4.57, 5.66, 0.25], [0.42, 5.48, 12.77], [5.87, 10.06, 2.01], [9.5, 12.28, 2.13], [8.1, 12.92, 7.56], [3.04, 3.84, 0.37], [7.18, 10.74, 7.65], [13.3, 12.22, 10.4], [14.04, 10.24, 9.4], [13.82, 7.8, 3.24], [14.12, 1.88, 6.58], [7.26, 10.17, 9.92], [9.46, 10.9, 4.04], [9.27, 3.57, 3.84], [13.37, 2.24, 2.84], [6.59, 8.51, 13.28], [12.21, 9.25, 2.19], [7.09, 2.88, 3.43], [0.53, 3.77, 7.89], [4.95, 7.15, 10.16], [7.89, 7.31, 2.56], [10.65, 6.91, 9.4], [10.38, 12.68, 7.97]], "Te": [[5.18, 1.17, 12.98], [2.42, 8.27, 0.23], [11.53, 12.87, 5.67], [10.95, 3.2, 11.03], [2.73, 13.18, 13.31], [8.15, 10.36, 14.33], [7.39, 6.98, 9.62], [10.17, 3.54, 1.11], [12.75, 10.32, 5.69], [4.29, 1.78, 1.18], [6.64, 13.14, 13.6], [13.21, 6.36, 6.03], [7.38, 9.23, 4.12], [1.04, 13.69, 3.82], [4.54, 13.17, 9.27], [1.39, 2.24, 11.83], [4.79, 5.22, 6.6], [1.16, 10.65, 1.26], [0.76, 13.29, 6.67], [4.48, 1.03, 5.13], [4.65, 12.24, 2.58], [6.26, 2.09, 9.55], [8.18, 0.12, 2.83], [2.83, 4.34, 10.71], [3.87, 9.29, 7.68], [10.58, 6.64, 5.24]]}}, "density": {"method": "The volume that VASP's r²SCAN+rVV10 gave after the learned potential's quench.", "known_error": "It was about 4% under the measured density in 32 chalcogenide glasses and films.", "g_per_cm3": 5.53}, "thermal_conductivity": {"method": "Calculated by the harmonic theory of Allen and Feldman, in r²SCAN+rVV10 without spin, by our plane-wave PAW DFT code. That relaxed the cell's atoms again at its volume, to 0.003 eV/Å, and found its force constants by perturbation theory, at 420 eV and Γ. They were interpolated to 4×4×4 wavevectors. The long-ranged forces of the Born charges are left out in this cell, where the filled and empty levels at that k-point, which may be a defect's, lie within 0.5 eV, and the levels there are smeared by 0.05 eV. A mode's diffusivity sums its couplings to the others by the heat flux, and we gave that sum's delta function a Gaussian's standard deviation of 0.3 meV, which is four spacings of the lower half of the modes. The modes have Bose–Einstein statistics, and the structure is frozen at every temperature. Anharmonicity, the long free paths of sound waves, any electrons' heat and a film's interfaces are left out.", "known_error": "It usually reads low, and it failed its check on changes. For about 35 chalcogenide glasses and films at room temperature, it gave a median of about 0.75 of the measured value, and 0.6 to 1.15 for eight in ten. Most bulk selenides read about 0.7, as did Ge₂Sb₂Te₅, the best-measured film, while one laboratory's films and two Te-rich glasses mostly read high. It followed the changes among bulk Ge–Ga–Se glasses, but among like tellurides it did worse than assuming none. Other temperatures are unchecked, and many such glasses soften or crystallise below 600 K.", "at_300_k_w_per_m_k": 0.148, "along_x_y_and_z_at_300_k_w_per_m_k": [0.147, 0.152, 0.146], "by_temperature_w_per_m_k": {"100 K": 0.139, "150 K": 0.145, "200 K": 0.147, "250 K": 0.148, "300 K": 0.148, "400 K": 0.149, "500 K": 0.149, "600 K": 0.149}}, "run_times": ["r²SCAN+rVV10 relaxation, perturbation theory and Allen–Feldman sums in our DFT code (104 atoms): 4,220 s on 16 vCPUs (AMD EPYC)."]}